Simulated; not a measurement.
{"fragment": "CNC(CH2)NC", "formula": "C4H2N2", "covered_by": "O*, 10 in the cell, or 9.9 a nm²", "face": "Rh(111)", "about": "Part of a network of reactions for the thermal atomic layer deposition of Rh on itself. The slab was cut from the crystal at rev-vdW-DF2's lattice (a = 3.811 Å), and is 6.6 Å thick, with its lowest 50% of atoms held. In rev-vdW-DF2's tests of this slab with Cl, CO and an adatom, a finer k-mesh than the energies' moved an energy of adsorption by up to 0.01 eV (0.6%), a wider cell (where the site was the same) by 0.04 eV (2.1%), and more held layers by 0.06 eV (3.0%), where the percentages are of those energies' mean size. The clean slab has no moment in rev-vdW-DF2, but r²SCAN+rVV10 has a magnetic state that is 3 meV an atom lower, which isn't used.", "method": "Plane-wave PAW DFT in our DFT code. rev-vdW-DF2 made the structures and vibrations, from starts that learned potentials proposed, and r²SCAN+rVV10, optB88-vdW and RPBE are single points on those structures. optB88-vdW is close kin to rev-vdW-DF2, so their agreement shows little. RPBE has no dispersion, so it binds large fragments too weakly, to the slab and to each other. A star marks what is adsorbed. Energies are electronic, with no zero-point energy unless they say so. PET-MAD ran with D3 dispersion. The slab is Rh64, with its lowest 32 atoms held, in a cell of 1.01 nm² by 25 Å, with a dipole correction. Its k-mesh is 2×2 shifted for structures and 3×3 shifted for energies, which are extrapolated from a Gaussian smearing of 0.2 eV. Each energy had a search for lower electronic states. rev-vdW-DF2's also tested for a magnet, and the other methods have spin only where it found one. In a bond or a structure the slab's atoms are marked (s) and the layer's (l), and z is from the slab's highest atom under the layer alone. Atoms count as bonded within 1.22 times the sum of their covalent radii plus 0.1 Å, and hollows of different stacking aren't told apart. Wavenumbers are with the slab held still, so by the reduced mass the stretch of a bond to one of its atoms is too low, by up to about half where that atom is much the lighter. The layer is held still too, so the stretch of a heavy atom's bond to one of its light atoms can be several times too low. The layer's copies are spectators, and whatever the equation names is added to them. Every structure has that same count, which stay whole on the slab but are arranged anew, and its energy is taken against the layer alone, as its own search arranged it, which needn't be the lowest way. What is added can squeeze the spectators into the rest of a small cell, which can cost more than on a wide face at this coverage. Only a metal atom that is added, bare or in a complex, may bond to spectators, and not if one of its ligands is their like. Any other bond to one counts as another species, and so as another step. Whether such a layer would form, or last at a process's temperature, isn't tested here.", "the_layer_alone_in_rev-vdW-DF2": {"copies_by_their_bonds": {"O to 3 Rh": 10}}, "known_errors": ["Against 9 binding energies of H, O and small molecules on Ru, Rh and Ir, derived from measurements, the mean absolute error was 0.33 eV (29% of the mean size) in rev-vdW-DF2, 0.49 (43%) in r²SCAN+rVV10, 0.33 (29%) in optB88-vdW and 0.29 (25%) in RPBE. In rev-vdW-DF2, all of them were too strong. RPBE's error is mostly that of NH₃ and two alkanes, which it binds too weakly or not at all. In rev-vdW-DF2, 7 differences between them of over 0.2 eV (0.61 on average) were 25% off, and 100% had the right sign. So rev-vdW-DF2 missed our pass mark (0.2 eV and 25%, with differences under 50% off and 85% right in sign). Trends between faces are barely tested. No measured case had a halogen, a precursor or a large ligand, or was on Mo or a compound.", "That check is of clean faces. Among spectators only two values were checked, water's binding among O on Ru and CO's barrier to burning among O on Rh (with 0.44 of a layer, against the measured 0.5), and the mean absolute error was 0.18 eV (20% of the mean size) in rev-vdW-DF2, 0.33 (37%) in r²SCAN+rVV10, 0.18 (21%) in optB88-vdW and 0.27 (30%) in RPBE. These are too few for a pass.", "A lower arrangement may exist. A fragment that is no step's reactant has seldom had such a start.", "Of 161 random states and tops on covered faces, a search twice as long from another seed found one lower by over 0.1 eV for 29 (18%), by 1.12 eV at most, and only a higher one for 25. It found one for 1 of the 2 that had none.", "In 14 random cases with no spin in the narrower cells, VASP's r²SCAN+rVV10 gave the saddles' heights over their two ends within 0.008 eV of this program's on average (1.0% of their mean size), and 0.04 eV at worst."], "search": "The learned potential PET-MAD relaxed 72 starts, and then 32 changes to the lowest. Some were set aside, as a spectator rose out of contact with the slab (1 start). Another learned potential relaxed the lowest again. DFT relaxed 5 of the proposed structures.", "reaction": "4 CH4(g) + 2 NH3(g) → CNC(CH2)NC* + 10 H2(g)", "its_energy_eV": {"covered": {"rev-vdW-DF2": 7.65, "r²SCAN+rVV10": 8.4, "optB88-vdW": 7.52, "RPBE": 9.33, "range": "1.81 eV, 22% of their mean size (0.88 eV without RPBE)", "signs": "agree"}, "clean": {"rev-vdW-DF2": 5.91, "r²SCAN+rVV10": 6.67, "optB88-vdW": 5.88, "RPBE": 7.54}}, "rise_from_the_clean_face_eV": {"rev-vdW-DF2": 1.73, "r²SCAN+rVV10": 1.73, "optB88-vdW": 1.64, "RPBE": 1.79, "range": "0.15 eV, 9% of their mean size (0.09 eV without RPBE)", "signs": "agree"}, "in_rev-vdW-DF2": {"bonded": "C to 1 Rh; C to 3 Rh", "bonded_on_the_clean_face": "C to 3 Rh (×2)", "bonds_to_the_slab_Å": {"C1–Rh(s)": [1.87], "C8–Rh(s)": [2.0, 2.15, 2.16]}, "own_bonds_Å": {"C1–N2": 1.19, "N2–C3": 1.41, "C3–C4": 1.35, "C4–H5": 1.09, "C4–H6": 1.09, "C3–N7": 1.38, "N7–C8": 1.24}, "bader_charge_e": -0.19, "bader_charges_e": {"C1": 0.8, "N2": -1.31, "C3": 0.82, "C4": 0.04, "H5": 0.07, "H6": 0.08, "N7": -1.22, "C8": 0.52}, "work_function_eV": {"the_layer_alone": 6.58, "with_it": 5.62}, "wavenumbers_cm-1": "60 129 143 163 230 303 309 379 391 415 551 598 627 686 859 865 927 1175 1365 1586 1653 1961 3103 3207", "to_the_nearest_spectators_Å": ["C1–O(l) 2.85", "C1–O(l) 2.87", "C8–O(l) 2.97"], "structure_Å": "C1 0.00 0.00 1.69; N2 0.01 0.43 2.81; C3 0.02 1.69 3.42; C4 0.04 1.82 4.76; H5 0.05 0.94 5.40; H6 0.04 2.81 5.21; N7 0.00 2.77 2.56; C8 0.00 2.86 1.32; Rh(s) -0.01 -0.38 -0.14; Rh(s) -1.29 1.98 -0.16; Rh(s) 1.31 1.97 -0.15; Rh(s) -0.02 4.25 -0.10; O(l) -2.53 1.20 1.16; O(l) 2.57 1.15 1.14; O(l) -0.12 5.82 1.12"}, "run_times": ["a search for a fragment's layers with the learned potential PET-MAD (84 atoms): 712 s on 16 vCPUs (AMD EPYC).", "anneals by molecular dynamics, and relaxations with a learned potential, and not DFT (74 atoms): 93 s on one shared H100.", "relaxations with a learned potential, and not DFT, 2 runs (74 to 82 atoms): 2 s each on one shared H100.", "rev-vdW-DF2 relaxation of a slab in our DFT code, 10 runs (74 to 82 atoms): 32 to 345 s each on 16 vCPUs (AMD EPYC, Intel Xeon).", "rev-vdW-DF2 single point on a slab in our DFT code, with a search for lower electronic states, 4 runs (74 to 82 atoms): 20 to 644 s each on 16 vCPUs (AMD EPYC, Intel Xeon).", "a search for a fragment's poses with the learned potential PET-MAD (72 atoms): 648 s on 16 vCPUs (AMD EPYC).", "a search for a fragment's poses among spectators with the learned potential PET-MAD (82 atoms): 295 s on 16 vCPUs (AMD EPYC).", "r²SCAN+rVV10 single point on a slab in our DFT code, with a search for lower electronic states, 2 runs (74 to 82 atoms): 158 to 589 s each on 16 vCPUs (AMD EPYC, Intel Xeon).", "optB88-vdW single point on a slab in our DFT code, with a search for lower electronic states, 2 runs (74 to 82 atoms): 47 to 56 s each on 16 vCPUs (AMD EPYC).", "RPBE single point on a slab in our DFT code, with a search for lower electronic states, 2 runs (74 to 82 atoms): 31 to 67 s each on 16 vCPUs (AMD EPYC, Intel Xeon).", "rev-vdW-DF2 force constants of an adsorbate by finite differences in our DFT code, 2 runs (82 atoms): 431 to 1,316 s each on 16 vCPUs (AMD EPYC, Intel Xeon)."]}